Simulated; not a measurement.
{"formula": "Cu2MnSbO4", "space_group": "P-3m1", "property": "relaxed structure and formation energy", "method": {"name": "r²SCAN+U (U = 1.7 eV on Mn)", "program": "dft", "known_error": "On oxides and halides with a U in our tests, it missed measured formation enthalpies by 0.03 eV per atom and volumes by 1% on average. Its competing phases and elements may have used any of our builds. Put on one zero, their energies agreed within 0.13 meV per atom in nine of ten, but about one magnetic run in fifty ended in another state."}, "notes": ["A learned potential took the relaxation's first steps, and DFT finished it. No distortion of lower symmetry was looked for, except any that an order of spins or orbitals brings, so the crystal may be unstable against one.", "The values with spin–orbit coupling rest on a further run, with no atom moved and the spins started along c. All the others leave it out.", "The hull is built from a list of measured and predicted phases of these elements, in the same method. Most of those were relaxed by a learned potential and then loosely by DFT, which in a few left the potential's cell as it was.", "The energies of the metals with a U, and of O₂, F₂ and Cl₂, each have a shift that is fitted to measured formation enthalpies.", "The states at the Fermi level are averaged over about 0.1 eV.", "A label such as O1 counts that element's sites, in the structure's order.", "The formation energy is relative to fcc Cu, Mn's fitted energy, rhombohedral Sb and O₂'s fitted energy.", "Our list of phases has no other structure of this formula, so none was compared.", "The relaxed crystal is itself among the listed phases, one from the Materials Project.", "r²SCAN binds monovalent Cu in oxides too weakly against divalent Cu and the metal, by about 0.1 eV for each Cu atom in our test against measurement. So it makes Cu₂O unstable against CuO and Cu, though the real one is stable.", "r²SCAN+U can choose the wrong magnetic order, or give one to a crystal that really has none."], "caution": "Some of these results are doubtful; see the notes after them.", "values": {"formation_energy_eV_per_atom": -1.047, "energy_above_hull_meV_per_atom": 335, "band_gap_eV": 0.0, "states_at_fermi_level_per_eV_per_atom": 0.27, "unenhanced_sommerfeld_coefficient_mJ_per_K2_per_mol_of_atoms": 0.63, "density_g_per_cm3": 5.51, "volume_Å3_per_atom": 13.84, "magnetic_order": "ferromagnetic", "kind_of_order_is_decided_in_this_method": false, "net_moment_μB_per_formula_unit": 4.01, "formation_energy_with_spin_orbit_eV_per_atom": -1.041, "band_gap_with_spin_orbit_eV": 0.0, "states_at_fermi_level_with_spin_orbit_per_eV_per_atom": 0.27, "dimensions_of_bonding": 3, "is_polar": false, "nearest_neighbours_Å": {"Cu–O": 1.79, "Mn–O": 2.13, "Sb–O": 2.29}, "neighbours": {"Cu": "2 O at 1.79 and 1.83 Å (180° apart)", "Mn": "6 O at 2.13 Å [MnO₆ octahedron, angles 77 to 103°]", "Sb": "6 O at 2.29 Å [SbO₆ octahedron, angles 87 to 93°]", "O1": "1 Cu at 1.79 Å and 3 Mn at 2.13 Å", "O2": "1 Cu at 1.83 Å and 3 Sb at 2.29 Å"}, "shortest_distances_of_other_pairs_Å": {"Cu–Mn": 3.32, "Cu–Cu": 3.32, "Mn–Mn": 3.32, "Sb–Sb": 3.32, "Cu–Sb": 3.63}, "lowest_mixture_of_other_formulas": [{"formula": "MnSb2O6", "space_group": "P321", "share_of_atoms": 0.562, "formation_energy_eV_per_atom": -1.791, "structure_is_from": "the Materials Project"}, {"formula": "CuMnO2", "space_group": "C2/m", "share_of_atoms": 0.25, "formation_energy_eV_per_atom": -1.501, "structure_is_from": "the Materials Project"}, {"formula": "Cu", "share_of_atoms": 0.188}], "energy_above_that_mixture_meV_per_atom": 335}, "structure": {"cell": {"a": 3.323, "c": 11.58}, "sites": [["Cu", "2d", "1/3", "2/3", 0.2339], ["Mn", "1a", 0, 0, 0], ["Sb", "1b", 0, 0, 0.5], ["O", "2d", "1/3", "2/3", 0.0796], ["O", "2d", "1/3", "2/3", 0.392]], "relaxed_in": "r²SCAN+U (U = 1.7 eV on Mn)", "before_relaxation": {"source": "a calculated one from the Alexandria database", "space_group": "P-3m1", "cell": {"a": 3.372, "c": 11.659}, "sites": [["Cu", "2d", "1/3", "2/3", 0.2354], ["Mn", "1a", 0, 0, 0], ["Sb", "1b", 0, 0, 0.5], ["O", "2d", "1/3", "2/3", 0.0809], ["O", "2d", "1/3", "2/3", 0.3942]]}}, "notes_on_the_results": {"notes": ["In a separate calculation of its elastic constants at 0 K, a strain lowered the structure's energy, so it came out mechanically unstable. These values are for it undistorted.", "Through its 6 O, Mn shares edges with 6 Mn. Through its 6 O, Sb shares edges with 6 Sb. That count leaves out Cu.", "The magnetic order is undecided, since the lowest states are too close to rank with confidence.", "The Mn ions lie on a symmetry axis and, by a rough count from the net moment, may have their d level partly filled. Uniform strains that split it led to no clearly lower state, but no run started from a Jahn–Teller distortion that alternates from ion to ion. So r²SCAN+U could have missed a gap that needs such a distortion, or an order of the orbitals or charges.", "Occupations of the d shells' natural orbitals, out of 1 for each spin, with U = 1.7 eV on Mn: Mn, majority 0.99 × 3, 0.85 × 2 and minority 0.14 × 2, 0.04 × 3.", "The electrons with a U may settle in several states, and this is the lowest that a search found in this cell.", "Its electrons could fill whole bands, but these overlap the next by at least 0.70 eV.", "The crystal comes out as a metal with its U, which suits insulators: a U favours moments, and an order of charges or orbitals that would open a gap can be missed."]}, "run_times": {"relaxation_and_ground_state": ["The learned potential PET-OMat, first guess at the structure, which DFT may not use (8 atoms): 11 s on 4 vCPUs (AMD EPYC).", "r²SCAN+U single point, 22 runs (spin-polarised): from 7 s (8 atoms, 225 k-points, light settings) to 19 s (16 atoms, 144 k-points, light settings) on 4 vCPUs (AMD EPYC), summing to 4.5 min.", "r²SCAN+U single point, 7 runs (spin-polarised): from 10 s (16 atoms, 150 k-points, light settings) to 35 s (32 atoms, 72 k-points, light settings) on 16 vCPUs (AMD EPYC), summing to 2.1 min.", "r²SCAN+U search for the lowest filling of the orbitals, 2 runs (8 atoms, 36 k-points, spin-polarised, light settings): 6 s each on 4 vCPUs (AMD EPYC).", "r²SCAN+U relaxation (8 atoms, 450 k-points, spin-polarised, 6 steps): 14 s on 16 vCPUs (AMD EPYC).", "r²SCAN+U single point with band energies, 3 runs (8 atoms, 900 k-points, spin-polarised): from 9 s (bands at 12 k-points) to 14 s (bands at 230 k-points) on 16 vCPUs (AMD EPYC), summing to 36 s.", "r²SCAN+U single point with density of states (8 atoms, 225 k-points, 1,800-point k-mesh for the density of states, spin-polarised): 12 s on 16 vCPUs (AMD EPYC).", "r²SCAN+U+SOC single point with density of states (8 atoms, 225 k-points, 1,800-point k-mesh for the density of states): 70 s on 16 vCPUs (AMD EPYC).", "Together these used 89 vCPU-minutes."]}}